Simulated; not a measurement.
{"formula": "ZrTi2Ni2Pd2As4", "space_group": "Pm", "property": "relaxed structure and formation energy", "method": {"name": "r²SCAN", "program": "dft", "known_error": "On compounds other than oxides and halides in our tests, it missed measured formation enthalpies by 0.06 eV per atom and volumes by 1.6% on average. Its competing phases and elements may have used any of our builds. Put on one zero, their energies agreed within 0.13 meV per atom in nine of ten, but about one magnetic run in fifty ended in another state."}, "notes": ["A learned potential took the relaxation's first steps, and DFT finished it. No distortion of lower symmetry was looked for, except any that an order of spins or orbitals brings, so the crystal may be unstable against one.", "The hull is built from a list of measured and predicted phases of these elements, in the same method. Most of those were relaxed by a learned potential and then loosely by DFT, which in a few left the potential's cell as it was.", "In our tests the cohesive energies of 22 transition metals missed by 0.4 eV per atom on average, and a compound carries its elements' errors in proportion.", "The states at the Fermi level are averaged over about 0.1 eV.", "A label such as Ti1 counts that element's sites, in the structure's order.", "The formation energy is relative to ω-Zr (lower in r²SCAN than its usual form), ω-Ti (lower in r²SCAN than its usual form), ferromagnetic fcc Ni, fcc Pd (ferromagnetic in r²SCAN, unlike the real metal; the moments lower that metal by about 10 meV per Pd atom) and black As (not its usual form).", "Our list of phases has no other structure of this formula, so none was compared."], "structure": {"cell": {"a": 6.514, "b": 3.774, "c": 7.264, "beta": 90.71}, "sites": [["Zr", "1a", 0, 0, 0], ["Ti", "1a", 0.4901, 0, 0.8636], ["Ti", "1b", 0.5585, 0.5, 0.4823], ["Ni", "1a", 0.4108, 0, 0.2292], ["Ni", "1b", 0.6505, 0.5, 0.1174], ["Pd", "1a", 0.8886, 0, 0.6105], ["Pd", "1b", 0.1882, 0.5, 0.7349], ["As", "1a", 0.2914, 0, 0.5329], ["As", "1a", 0.7729, 0, 0.291], ["As", "1b", 0.287, 0.5, 0.0772], ["As", "1b", 0.7602, 0.5, 0.8081]], "relaxed_in": "r²SCAN", "before_relaxation": {"source": "a calculated one from the Open Quantum Materials Database", "space_group": "Pm", "cell": {"a": 6.477, "b": 3.805, "c": 7.355, "beta": 90.54}, "sites": [["Zr", "1a", 0, 0, 0], ["Ti", "1a", 0.4892, 0, 0.8645], ["Ti", "1b", 0.5577, 0.5, 0.4861], ["Ni", "1a", 0.4102, 0, 0.2336], ["Ni", "1b", 0.6564, 0.5, 0.1216], ["Pd", "1a", 0.8828, 0, 0.6117], ["Pd", "1b", 0.1869, 0.5, 0.7368], ["As", "1a", 0.2876, 0, 0.5353], ["As", "1a", 0.7772, 0, 0.2939], ["As", "1b", 0.2886, 0.5, 0.0797], ["As", "1b", 0.7594, 0.5, 0.8107]]}}, "values": {"formation_energy_eV_per_atom": -0.795, "energy_above_hull_meV_per_atom": 22, "cohesive_energy_eV_per_atom": 4.8, "band_gap_eV": 0.0, "states_at_fermi_level_per_eV_per_atom": 0.19, "unenhanced_sommerfeld_coefficient_mJ_per_K2_per_mol_of_atoms": 0.46, "density_g_per_cm3": 7.6, "volume_Å3_per_atom": 16.23, "magnetic_order": "none", "dimensions_of_bonding": 3, "is_polar": true, "nearest_neighbours_Å": {"Ni–As": 2.33, "Pd–As": 2.43, "Ti–As": 2.6, "Zr–As": 2.6}, "neighbours": {"Zr": "5 As (1 at 2.60, 2 at 2.71 and 2 at 2.81 Å), 3 Pd (1 at 2.91 and 2 at 2.97 Å), 3 Ni (2 at 3.09 and 1 at 3.13 Å), 2 Ti at 3.35 and 3.45 Å and 2 Zr at 3.77 Å", "Ti1": "5 As (2 at 2.61, 1 at 2.71 and 2 at 2.79 Å), 3 Ni (1 at 2.71 and 2 at 2.83 Å), 3 Pd (2 at 2.87 and 1 at 3.20 Å), 2 Zr at 3.35 and 3.45 Å and 2 Ti at 3.39 Å [1 more As at 3.59 Å]", "Ti2": "5 As (2 at 2.60, 1 at 2.69 and 2 at 2.74 Å), 3 Ni (1 at 2.72 and 2 at 2.80 Å), 3 Pd (2 at 3.00 and 1 at 3.05 Å) and 2 Ti at 3.39 Å [1 more As at 3.41 Å]", "Ni1": "4 As (2 at 2.33, 1 at 2.35 and 1 at 2.40 Å), 2 Ni at 2.59 Å, 3 Ti (1 at 2.71 and 2 at 2.80 Å) and 1 Zr at 3.13 Å [NiAs₄ tetrahedron, angles 99 to 115°]", "Ni2": "4 As (1 at 2.37, 1 at 2.38 and 2 at 2.40 Å), 2 Ni at 2.59 Å, 3 Ti (1 at 2.72 and 2 at 2.83 Å) and 2 Zr at 3.09 Å [NiAs₄ tetrahedron, angles 101 to 113°]", "Pd1": "4 As (1 at 2.43, 2 at 2.52 and 1 at 2.69 Å), 2 Pd at 2.85 Å, 1 Zr at 2.91 Å and 3 Ti (2 at 3.00 and 1 at 3.20 Å) [PdAs₄ tetrahedron, uneven bonds, angles 95 to 117°]", "Pd2": "4 As (2 at 2.49, 1 at 2.56 and 1 at 2.84 Å), 2 Pd at 2.85 Å, 3 Ti (2 at 2.87 and 1 at 3.05 Å) and 2 Zr at 2.97 Å", "As1": "1 Ni at 2.35 Å, 3 Pd (2 at 2.49 and 1 at 2.69 Å) and 3 Ti (2 at 2.60 and 1 at 2.71 Å)", "As2": "3 Ni at 2.40 Å, 1 Pd at 2.43 Å, 1 Zr at 2.60 Å and 2 Ti at 2.74 Å", "As3": "3 Ni (2 at 2.33 and 1 at 2.38 Å), 1 Pd at 2.56 Å, 2 Zr at 2.71 Å and 2 Ti at 2.79 Å", "As4": "1 Ni at 2.37 Å, 3 Pd (2 at 2.52 and 1 at 2.84 Å), 3 Ti (2 at 2.61 and 1 at 2.69 Å) and 2 Zr at 2.81 Å"}, "lowest_mixture_of_other_formulas": [{"formula": "Ti3Ni4As4", "space_group": "Pm", "share_of_atoms": 0.333, "formation_energy_eV_per_atom": -0.76, "structure_is_from": "OQMD"}, {"formula": "Zr3Pd4As4", "space_group": "Pm", "share_of_atoms": 0.333, "formation_energy_eV_per_atom": -0.934, "structure_is_from": "OQMD"}, {"formula": "Ti3Ni2Pd2As4", "space_group": "Pm", "share_of_atoms": 0.333, "formation_energy_eV_per_atom": -0.757, "structure_is_from": "OQMD"}], "energy_above_that_mixture_meV_per_atom": 22}, "notes_on_the_results": {"notes": ["Through its 5 As, Zr shares edges with 2 Zr, 2 Ti, 3 Ni and 3 Pd, and corners with 8 Ti, 5 Ni and 3 Pd. Through its 5 As, Ti1 shares edges with 2 Zr, 4 Ti, 3 Ni and 3 Pd, and corners with 4 Zr, 3 Ni and 5 Pd. Through its 5 As, Ti2 shares edges with 4 Ti, 3 Ni and 3 Pd, and corners with 4 Zr, 3 Ni and 5 Pd. Through its 4 As, Ni1 shares edges with 1 Zr, 3 Ti and 2 Ni, and corners with 3 Zr, 3 Ti, 2 Ni (Ni–As–Ni 108°) and 6 Pd. Through its 4 As, Ni2 shares edges with 2 Zr, 3 Ti and 2 Ni, and corners with 2 Zr, 3 Ti, 2 Ni (Ni–As–Ni 104°) and 6 Pd. Through its 4 As, Pd1 shares edges with 1 Zr, 3 Ti and 2 Pd, and corners with 3 Zr, 5 Ti, 6 Ni and 2 Pd (Pd–As–Pd 97°). Through its 4 As, Pd2 shares edges with 2 Zr, 3 Ti and 2 Pd, and corners with 5 Ti, 6 Ni and 2 Pd (Pd–As–Pd 99°).", "No lower state came from starting with parallel or opposed spins.", "It has no gap, as the valence and conduction bands overlap, by at least 0.26 eV."]}, "run_times": {"relaxation_and_ground_state": ["The learned potential PET-OMat, first guess at the structure, which DFT may not use (11 atoms): 9 s on 4 vCPUs (Intel Xeon).", "r²SCAN single point, 3 runs (11 atoms): from 28 s (48 k-points, spin-polarised) to 30 s (192 k-points, light settings) on 4 vCPUs (AMD EPYC), summing to 86 s.", "r²SCAN single point, 8 runs: from 11 s (11 atoms, 192 k-points, spin-polarised, light settings) to 38 s (22 atoms, 96 k-points, spin-polarised, light settings) on 16 vCPUs (AMD EPYC), summing to 3.2 min.", "r²SCAN relaxation (11 atoms, 210 k-points, 6 steps): 24 s on 16 vCPUs (AMD EPYC).", "r²SCAN single point with band energies, 3 runs (11 atoms, 252 k-points): from 13 s (bands at 35 k-points) to 55 s (bands at 1,149 k-points) on 16 vCPUs (AMD EPYC), summing to 1.7 min.", "Together these used 91 vCPU-minutes."]}}